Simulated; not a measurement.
{"formula": "Pd4Pt4Sn", "space_group": "I4/mmm", "property": "plasma frequency and Fermi velocity", "method": {"name": "r²SCAN", "program": "The DFT code and BoltzTraP2 26.3.1", "known_error": "In our tests on 28 metals, its plasma frequencies missed the measured ones by 13% in the median and were mostly too high, most of all in the magnets Fe and FeSn, at 1.7 and 2.6 times the measured."}, "notes": ["BoltzTraP2 interpolated the bands from 938 irreducible k-points. The sums over the Fermi surface are at 300 K, without spin–orbit coupling. The plasma frequency is Drude's, unscreened. All electrons are taken to have one mean free path λ, which isn't calculated. Correlations that make electrons heavier are left out."], "structure": {"cell": {"a": 8.402, "c": 3.945}, "sites": [["Pd", "8h", 0.3338, 0.3338, 0], ["Pt", "8i", 0.3346, 0, 0], ["Sn", "2a", 0, 0, 0]], "relaxed_in": "r²SCAN", "starting_structure": "a calculated one from the Alexandria database"}, "values": {"plasma_frequency_eV": 5.43, "rms_fermi_velocity_1e5_m_per_s": 4.08, "resistivity_times_mean_free_path_1e-16_ohm_m2": 7.96, "lowest_plasma_frequency_eV": 5.18, "highest_plasma_frequency_eV": 5.9, "resistivity_times_mean_free_path_along_best_axis_1e-16_ohm_m2": 6.77, "resistivity_times_mean_free_path_along_worst_axis_1e-16_ohm_m2": 8.73}, "ground_state": {"method": "r²SCAN", "program": "dft", "energy_above_hull_meV_per_atom": 0, "magnetic_order": "none"}, "notes_on_the_results": {"notes": ["The plasma frequency is 5.18 eV in the ab plane and 5.90 along c, with a root mean square of 5.43. On their own k-mesh, these sums have 1.05 states per eV and atom at the Fermi level.", "The resistivity times λ is 8.73 × 10⁻¹⁶ Ω m² in the ab plane and 6.77 along c, with a harmonic mean of 7.96."]}, "run_times": {"this_property": ["r²SCAN single point with band energies, 2 runs (9 atoms, 320 k-points): 18 s (bands at 78 k-points) and 24 s (bands at 150 k-points) on 4 vCPUs (AMD EPYC).", "r²SCAN single point with band energies, 5 runs (9 atoms, 320 k-points): from 11 s (bands at 357 k-points) to 24 s (bands at 938 k-points) on 16 vCPUs (AMD EPYC), summing to 79 s.", "BoltzTraP2, band interpolation and Boltzmann transport, 4 runs (9 atoms, 8 bands): from 7 s (150 irreducible k-points) to 16 s (938 irreducible k-points) on 4 vCPUs (AMD EPYC), summing to 40 s.", "Together these used 27 vCPU-minutes."]}}